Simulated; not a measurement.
{"formula": "LaAgW2O8", "space_group": "P-1", "property": "orbital make-up of the electronic states", "method": {"name": "r²SCAN, with Löwdin's projections of the states", "program": "our DFT code", "known_error": "In our tests on 61 crystals, our DFT code and VASP agreed within 0.05 eV on a centre and 1 point on a share nine times in ten, but another choice of orbitals often changes a share by 10 to 60% of itself, and typically moves a centre by 0.1 eV, or by 0.3 for an early metal's d and 0.7 for a metal's p."}, "notes": ["Our DFT code projects the states on free atoms' orbitals, made orthogonal by Löwdin's method, and our own script averages over energy, so counts and shares are approximate.", "A shell's centre is the mean energy of the middle 80% of its filled states, over all its element's atoms, and its marks are the means around their 10% and 90% points. Its count includes its share of the bonds, so a formally empty shell has one too.", "What a shell has below the lowest energy that is counted, as in the 2s bands of N, O and F, is left out, so its count can be short.", "Energies are from the valence-band top, and states are counted down to −12 eV. A shell may have gaps between its marks, so its centre is a mean and needn't be a level. Weight in a distant band can pull a mark far out, and the centre too.", "The shares of the highest filled and the lowest empty state are means over any states that are degenerate with them. Those within 0.3 eV can differ, since a flatter band nearby can outweigh that state.", "The rest of the states lies in shells that aren't named, such as most elements' outer s, or in no orbital, as between the atoms. Most metals' empty p shells aren't projected on, so their neighbours' counts and shares take in part of that weight.", "The d shell of La is wide enough to take in part of the neighbours' states, so its weight in the filled states can be too high.", "The f shell of La is empty in the free atom, so its count is mixed in from other states, and its weight in the filled states depends much on the projection.", "These states are calculated without spin–orbit coupling, which would split W 5d.", "The remaining notes are on the crystal's structure and ground state.", "r²SCAN puts Cu's and Ag's filled d levels too high, so such a compound's gap is typically 0.8 to 1.5 eV too narrow, and can close."], "values": {"filled_shells": {"Ag 4d": {"electrons_per_atom": 9.8, "centre_eV": -1.95, "lower_mark_eV": -3.9, "upper_mark_eV": -0.8}, "La 5d": {"electrons_per_atom": 1.0, "centre_eV": -4.57, "lower_mark_eV": -6.5, "upper_mark_eV": -2.5}, "La 4f": {"electrons_per_atom": 0.2, "centre_eV": -3.31, "lower_mark_eV": -5.6, "upper_mark_eV": -1.8}, "W 5d": {"electrons_per_atom": 3.1, "centre_eV": -5.49, "lower_mark_eV": -6.7, "upper_mark_eV": -3.3}, "O 2p": {"electrons_per_atom": 4.8, "centre_eV": -3.87, "lower_mark_eV": -6.3, "upper_mark_eV": -2.0}}, "shares_within_0.3_eV_of_the_valence_band_top_percent": {"Ag 4d": 53, "O 2p": 37, "W 5d": 5, "the rest": 6}, "shares_within_0.3_eV_of_the_conduction_band_bottom_percent": {"W 5d": 63, "O 2p": 19, "La 5d": 8, "La 4f": 2, "Ag 4d": 1, "the rest": 7}, "shares_of_the_highest_filled_state_percent": {"Ag 4d": 50, "O 2p": 42, "W 5d": 3, "the rest": 5}, "shares_of_the_lowest_empty_state_percent": {"W 5d": 66, "O 2p": 16, "La 5d": 12, "La 4f": 1, "the rest": 5}}, "structure": {"cell": {"a": 5.18, "b": 5.892, "c": 6.502, "alpha": 64.84, "beta": 68.47, "gamma": 87.22}, "sites": [["Ag", "1a", 0, 0, 0], ["La", "1e", 0.5, 0.5, 0], ["W", "2i", 0.2646, 0.8291, 0.4765], ["O", "2i", 0.1253, 0.1806, 0.3197], ["O", "2i", 0.2452, 0.7314, 0.2601], ["O", "2i", 0.2888, 0.5386, 0.7112], ["O", "2i", 0.38, -0.0207, 0.7091]], "relaxed_in": "r²SCAN", "starting_structure": "a calculated one from the Alexandria database"}, "ground_state": {"method": "r²SCAN", "program": "our DFT code", "energy_above_hull_meV_per_atom": 33, "magnetic_order": "none"}, "notes_on_the_results": {"notes": ["The remaining notes are on the crystal's structure and ground state.", "The crystal lies 33 meV per atom above another structure of this formula, one built by analogy with a form of GdAgW₂O₈, in space group C2/m."]}, "run_times": {"this_property": ["Our DFT code, r²SCAN single point with density of states (12 atoms, 150 k-points, 1,320-point k-mesh for the density of states): 34 s on 16 vCPUs (AMD EPYC)."]}}